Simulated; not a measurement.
{"formula": "Y5AgSe8", "space_group": "F-43m", "property": "band gap under pressure", "method": {"name": "r²SCAN+rVV10, from cells of slightly less and more volume with the shape and atoms relaxed, at 0 K", "program": "dft", "known_error": "In our tests of r²SCAN on nine mostly stiff crystals without moments, the gap's dE/d ln V was on average 1.0 eV from the measured one and its dE/dP 7 meV per GPa, though a soft crystal's error per GPa can be many times that."}, "notes": ["The remaining notes are on the crystal's structure and ground state.", "r²SCAN+rVV10 puts Cu's and Ag's filled d levels too high, so such a compound's gap is typically 0.6 to 1.1 eV too narrow, and can close."], "structure": {"cell": {"a": 11.756}, "sites": [["Ag", "4a", 0, 0, 0], ["Y", "4c", 0.25, 0.25, 0.25], ["Y", "16e", 0.6296, 0.6296, 0.6296], ["Se", "16e", 0.3836, 0.3836, 0.3836], ["Se", "16e", 0.8691, 0.8691, 0.8691]], "relaxed_in": "r²SCAN+rVV10", "starting_structure": "a calculated one from the Alexandria database"}, "values": {"gap_slope_with_pressure_meV_per_GPa": -39.4, "gap_slope_with_log_volume_eV": 2.27, "least_direct_gap_slope_with_log_volume_eV": 2.27, "hydrostatic_bulk_modulus_GPa": 57.7}, "ground_state": {"method": "r²SCAN+rVV10", "program": "dft", "energy_above_hull_meV_per_atom": 64, "band_gap_eV": 2.0, "magnetic_order": "none"}, "notes_on_the_results": {"notes": ["With 2% less and more volume (steps of 0.02 in ln V), and the shape and atoms relaxed, the pressure changes by +1.21 and −1.10 GPa, which is a bulk modulus of 57.7 GPa.", "The r²SCAN+rVV10 gap changes by −46 meV when squeezed and by +45 meV when stretched, so dE/d ln V is 2.27 eV and dE/dP is −39.4 meV per GPa.", "The gap stays direct, so the least direct gap has nearly the same slope.", "The remaining notes are on the crystal's structure and ground state.", "Another structure of this formula, one built by analogy in space group I-4, lies 25 meV per atom below the crystal."]}, "run_times": {"this_property": ["r²SCAN+rVV10 relaxation in a fixed cell, 3 runs (14 atoms, 5×5×5 k-mesh): from 12 s (4 steps) to 14 s (5 steps) on 16 vCPUs (AMD EPYC), summing to 39 s.", "r²SCAN+rVV10 single point with band energies, 3 runs (14 atoms, 3×3×3 k-mesh, bands at 8 k-points): 15 s each on 4 vCPUs (AMD EPYC), summing to 45 s.", "Together these used 13 vCPU-minutes."]}}